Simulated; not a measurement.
{"formula": "SrCaIr2", "space_group": "Amm2", "property": "electric field gradients and quadrupole couplings", "method": {"name": "r²SCAN", "program": "dft", "known_error": "These runs use's own PAW data, which differ from the ground state's."}, "notes": ["The gradients are for atoms at rest. Vzz is the tensor's principal value of largest size. A coupling is the size of eQVzz/h, for the isotope's tabulated quadrupole moment Q (Stone, IAEA, INDC(NDS)-0833, 2021). A site's number counts its element's sites in the structure's order.", "Spin–orbit coupling is left out, which can move the gradients at and beside Ir. In our tests it moved some heavy elements' by next to nothing, and Bi's in Bi₂Se₃ by over half."], "caution": "Some of these results are doubtful; see the notes after them.", "structure": {"cell": {"a": 4.501, "b": 4.659, "c": 10.048}, "sites": [["Sr", "2a", 0, 0, 0], ["Ca", "2b", 0.5, 0, 0.2907], ["Ir", "2a", 0, 0, 0.6919], ["Ir", "2b", 0.5, 0, 0.6128]], "relaxed_in": "r²SCAN", "starting_structure": "a calculated one from the Alexandria database"}, "values": {"sites": {"Sr": {"Vzz_1e21_V_per_m2": 3.51, "asymmetry": 0.19, "isotope": "87Sr", "quadrupole_coupling_size_MHz": 25.9, "highest_NQR_line_MHz": 4.3}, "Ca": {"Vzz_1e21_V_per_m2": 2.19, "asymmetry": 0.41, "isotope": "43Ca", "quadrupole_coupling_size_MHz": 2.16, "highest_NQR_line_MHz": 0.455}, "Ir1": {"Vzz_1e21_V_per_m2": -1.05, "asymmetry": 0.75, "Vzz_axis": "along a", "isotope": "191Ir", "quadrupole_coupling_size_MHz": 20.8, "highest_NQR_line_MHz": 11.3}, "Ir2": {"Vzz_1e21_V_per_m2": -9.44, "asymmetry": 0.78, "Vzz_axis": "along c", "isotope": "191Ir", "quadrupole_coupling_size_MHz": 186, "highest_NQR_line_MHz": 102}}}, "ground_state": {"method": "r²SCAN", "program": "dft", "energy_above_hull_meV_per_atom": 72, "magnetic_order": "none"}, "notes_on_the_results": {"notes": ["By Löwdin's projections in the DFT code, Ir1's d orbitals hold 8.04 electrons, and dxy + dx²−y² − (dxz + dyz)/2 − dz² is +0.54, with z along the axis of Vzz; Ir2's d orbitals hold 8.05 electrons, and dxy + dx²−y² − (dxz + dyz)/2 − dz² is −0.34, with z along the axis of Vzz. These counts move charge from anions to cations, so they compare only between sites with like neighbours, and to about 0.03 electron. A positive imbalance makes Vzz more positive, but uneven p orbitals, which aren't counted, often outweigh it.", "The gradient at Ir1 and Ir2 is less sure than the known error says.", "At Sr and Ca, a coarser mesh of k-points may change the gradient by up to a quarter, or by 0.04 × 10²¹ V/m² where it is small."]}, "run_times": {"this_property": ["r²SCAN single point with electric field gradients (4 atoms, 9,438 k-points): 2.3 min on 4 vCPUs (Intel Xeon).", "r²SCAN single point with electric field gradients on a coarser k-mesh as a check (4 atoms, 3,744 k-points): 92 s on 4 vCPUs (Intel Xeon).", "r²SCAN single point (4 atoms, 2,000 k-points): 50 s on 4 vCPUs (AMD EPYC).", "Together these used 19 vCPU-minutes."]}}